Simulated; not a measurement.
{"formula": "Rb2CaCeS4", "space_group": "P2/m", "property": "Bader charges", "method": {"name": "r²SCAN+rVV10, with Bader's analysis of the density", "program": "our DFT code", "known_error": "In our tests on over 100 crystals, our DFT code's and VASP's mean charges of an element differed by 0.01 e in the median, and by about 0.3 e at most, in perchlorates, where our DFT code's match a calculation with all the electrons."}, "notes": ["A Bader charge is not an oxidation state: in a salt it's usually smaller, and in an alloy it also counts how the atoms share the space.", "Our own script averages the atoms' charges, and gives any maximum of the density on a bond between two like atoms of a non-metal or metalloid to those atoms.", "The remaining notes are on the crystal's structure and ground state.", "r²SCAN leaves the 4f electron of trivalent Ce at the Fermi level, which can make an insulator a metal. A partly filled 4f shell has several states in r²SCAN, and a calculation can end in one that is up to 0.1 eV per atom above the lowest.", "The gap in r²SCAN+rVV10 is typically 20 to 30% too narrow, by our tests."], "caution": "The crystal's structure or ground state is in some doubt; see the notes after the results.", "values": {"mean_charges_e": {"Rb": 0.8, "Ca": 1.52, "Ce": 1.98, "S": -1.27}, "mean_basin_volumes_Å3": {"Rb": 27.8, "Ca": 13.6, "Ce": 18.8, "S": 34.0}}, "structure": {"cell": {"a": 7.096, "b": 4.169, "c": 7.936, "beta": 107.49}, "sites": [["Rb", "1a", 0, 0, 0], ["Rb", "1e", 0.5, 0.5, 0], ["Ca", "1f", 0, 0.5, 0.5], ["Ce", "1g", 0.5, 0, 0.5], ["S", "2m", 0.2464, 0, 0.6939], ["S", "2n", 0.2782, 0.5, 0.3054]], "relaxed_in": "r²SCAN+rVV10", "starting_structure": "a calculated one from the Alexandria database"}, "ground_state": {"method": "r²SCAN+rVV10", "program": "our DFT code", "energy_above_hull_meV_per_atom": 4, "magnetic_order": "none"}, "notes_on_the_results": {"notes": ["The remaining notes are on the crystal's structure and ground state.", "Its Ce comes out tetravalent, with no moment, which is doubtful in a compound without N, O, F or Cl: in our tests Ce was trivalent in all 30 such compounds that had a gap and a measured structure, though most of their formulas ask for that. So the real crystal, if it exists, may have moments on Ce, and then a narrower gap or none, whatever the method's usual error."]}, "run_times": {"this_property": ["Our DFT code, r²SCAN+rVV10 single point with Bader charges (8 atoms, 168 k-points): 49 s on 4 vCPUs (Intel Xeon)."]}}